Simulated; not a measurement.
{"formula": "Na2FeCl2F4", "space_group": "C2/m", "property": "magnetic ground state among collinear orders", "method": {"name": "r²SCAN+U (U = 2.5 eV on Fe)", "program": "dft", "known_error": "On oxides and halides with a U in our tests, it told rightly whether a magnet has a net moment or is an antiferromagnet in 158 of 184, missed measured ordered moments by 0.3 μB on average, and gave an order to 10 of 11 that really have none. Its competing phases and elements may have used any of our builds. Put on one zero, their energies agreed within 0.13 meV per atom in nine of ten, but about one magnetic run in fifty ended in another state."}, "notes": ["The moments are spins alone, and a site's is that within a sphere whose radius is about 0.4 of its atom's shortest bond.", "In our tests on five chlorides and bromides, the gap in r²SCAN with a U was up to 1.5 eV too narrow. We have tested no fluoride, whose gap may be several eV too narrow."], "caution": "Some of these results are doubtful; see the notes after them.", "structure": {"cell": {"a": 6.109, "b": 9.441, "c": 5.289, "beta": 107.73}, "sites": [["Na", "4g", 0, 0.2845, 0], ["Fe", "2c", 0, 0, 0.5], ["Cl", "4i", 0.3217, 0, 0.2938], ["F", "8j", 0.1484, 0.1425, 0.7481]], "relaxed_in": "r²SCAN+U (U = 2.5 eV on Fe)", "starting_structure": "a calculated one, made by putting other elements into a structure from the Materials Project or the Crystallography Open Database and relaxing it with the learned potential PET-OMat"}, "values": {"magnetic_order": "antiferromagnetic", "kind_of_order_is_decided_in_this_method": true, "net_moment_μB_per_formula_unit": 0.0, "site_moments_μB": {"Fe": [4.0, -4.0], "Cl": [0.47, -0.47], "F": [0.1, -0.1]}, "list_of_orders": [{"order": "the ground state's order (spins opposed in all of the Fe–Fe pairs at 5.29 Å and none at 5.62 Å)", "energy_meV_per_magnetic_atom": -6.2}, {"order": "spins opposed in all of the Fe–Fe pairs at 5.29 Å and half at 5.62 Å", "energy_meV_per_magnetic_atom": -5.9}, {"order": "spins opposed in all of the Fe–Fe pairs at 5.29 Å and all at 5.62 Å", "energy_meV_per_magnetic_atom": -5.5}, {"order": "spins opposed in half of the Fe–Fe pairs at 5.29 Å and none at 5.62 Å", "energy_meV_per_magnetic_atom": -3.2}, {"order": "parallel spins", "energy_meV_per_magnetic_atom": 0}]}, "ground_state": {"method": "r²SCAN+U", "program": "dft", "energy_above_hull_meV_per_atom": 123}, "notes_on_the_results": {"notes": ["By their coarse meshes of k-points, the list's energies can be several meV off.", "Spins are opposed in all of the Fe–Fe pairs at 5.29 Å and in none at 5.62 Å. The spins form alternating (001) layers, 5.0 Å apart.", "This is the lowest state found from ten collinear starts. The list's distances and energies, per Fe, are from rougher runs with fewer k-points, on the structure relaxed from parallel spins. With the full k-points, and relaxed only where that promised a gain, this state lies 6.2 meV per Fe below parallel spins. Relaxing this order promised next to no gain, so its structure is the one to which the parallel start relaxed. The list leaves out further states, from −2.8 up."]}}